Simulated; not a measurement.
{"film": "amorphous Ga–Zn oxide (Ga:Zn = 2:1)", "defect": "an added water molecule", "series": "Water molecules in amorphous Ga–Zn oxide (Ga:Zn = 2:1), from site to site", "method": "Plane-wave PAW DFT in our DFT code, at the one k-point (¼, ¼, ¼) and at the film's own fixed lattice. r²SCAN found the structures, with the middle of a smooth cutoff at 330 eV in the searches and then at 540 eV. HSE06, DD-PBE0 and HISS are single points at those structures, at 510 eV. DD-PBE0 has 1/ε∞ = 0.313 of exact exchange, by the film's calculated ε∞, and HISS is a double range-separated hybrid. An even number of electrons was relaxed without spin, and then tested for a lower magnetic state in r²SCAN, but not in the hybrids. \"HSE06, relaxed\" is no single point, but has each structure converged again in HSE06. At each charge DFT relaxed starting structures about the site. Where a first round of those gave a form of the wanted sort, with an even number of electrons, a learned potential proposed more. The lowest form of that sort was taken, which needn't be the lowest in the cell. Where hops were searched, it then settled, step by step, into any lower minimum that it reaches with its charge kept, either over less than 0.2 eV or, if that minimum is no hop away, by a way no higher than its lowest hop. The film wasn't annealed about it. Only the neutral molecule was searched, whole or split into two hydroxyls. For those, each H in turn was also tried on every O within 6 Å of the chosen one, so they needn't be neighbours. The first starts lay within about 3.5 Å of the chosen O, and were followed wherever they relaxed to. No dispersion correction was added, which would lower a molecule's energy in the film. Its turning and rattling are treated as harmonic vibrations, which is crude in a wide void. A formation energy counts from the free molecule at rest. The edges are from a 2×2×2 mesh through Γ. Electrons that spread over more than a quarter of the atoms are the band's, and give no value. Atoms' charges and spins, lengths and harmonic wavenumbers are r²SCAN's, the last with all but the defect's own atoms held. A free energy adds the ideal gases, those atoms' modes and an O₂'s spin states, less the chosen O's three modes for each O of the film that those atoms include or replace, and no other change in the film's vibrations or edges. To see whether the glass itself had relaxed, each of r²SCAN's forms was undone and relaxed, which can miss a gain. A form one hop away wasn't, and may include one. It's the end of a hop that was recorded, and others may end lower. In, Ga and Zn count as bonded to O, F or N within 2.65, 2.35 and 2.5 Å, and to Cl within 0.35 more. Two anions are bonded within 2.1 Å, or 2.3 with Cl. A metal's count of O leaves out an added O₂. Its bond to O is broken or made if it passes that length by 0.15 Å on both sides. Coordinates are in Å from the middle of the defect's anions, or from the O that has most of a lone hole, as are a form's distances to the chosen site and to other forms. The film's change leaves out any atom that is added or taken out, with its bonds.", "film's_making": "The film is modelled by 8 cubic, periodic and stoichiometric cells of 168 atoms, with no surface and no hydrogen of their own. A learned potential cooled each from a melt, at 10 K/ps from 1,900 to 700 K, at no pressure. r²SCAN relaxed the cells to zero pressure, though a cube keeps a shear stress of about 1 GPa, and aged them: it put a vacancy (neutral, and +2) or a proton at each O, or a hydride beside each metal atom, relaxed, undid that and relaxed again, and kept any form that was over 0.04 eV lower with no O–O or metal–metal bond. A wider search can still find lower ones. A sputtered or ALD film isn't made so, and its structure may differ.", "known_errors": "At 30 sites of ten such defects in three compositions, r²SCAN's search was repeated with up to twice the starts and other random shakes. Of their 55 forms, 51 kept their energy within 0.05 eV. The other four differed by 0.3 to 0.5 eV (20 to 35% of r²SCAN's mean gap), two each way, so a search can miss a lower form. In cells four times as large, relaxed again in r²SCAN at the lower cutoff and with no new search, 55 formation energies moved by 0.13 eV, and 39 levels by 0.12 (root mean squares; both about 9% of that gap). Those of charged added O, of two holes and of two trapped electrons moved by up to 0.5. At the same structures, 16 r²SCAN levels differed in VASP by 0.04 eV, and 47 formation energies by 0.08 (root mean squares; 3 and 6% of that gap).", "lab_check": "No energy or level of this defect in an amorphous film was compared with a measurement, so those and their trends with composition are unchecked. In crystals, the enthalpies of making Zn(OH)₂, GaOOH and In(OH)₃ from their metals' oxides and water vapour were compared with measured ones, at 298 K and with r²SCAN's harmonic modes. HSE06's were 20% off (0.14 eV for each H₂O; a root mean square), within our bar of 0.2 eV, DD-PBE0's 19%, HISS's 18% and r²SCAN's 6%. HSE06's changes between metals were off by 97% of the measured changes (0.2 eV), which misses our bar of 50%, mostly as it binds GaOOH's water too weakly. The other hybrids' were about as far off, and r²SCAN's by 25%.", "cell": {"atoms": "Ga48 Zn24 O96", "side_Å": 12.84, "film's_density_g/cm³": 5.08}, "site": "cell 6, site 140, an O that was chosen beside its cell's widest void", "cell's_gap_eV": {"r²SCAN": 2.04, "HSE06": 3.28, "DD-PBE0": 4.63, "HISS": 4.24, "HSE06, relaxed": 3.31}, "charges": [{"charge": "0", "starting_structures": "181", "it_is": "two hydroxyls", "its_anions": [{"atom": "O", "its_metals_(and_how_many_O_each_has)": "Ga at 1.87 Å (4 O), Zn at 2.06 Å (5 O)", "Bader_charge_e": -1.27}, {"atom": "O", "its_metals_(and_how_many_O_each_has)": "Ga at 1.88 Å (4 O), Zn at 2.05 Å (4 O)", "Bader_charge_e": -1.29}], "hydrogen": [{"nearest_O_Å": 0.97, "next_O_Å": 2.1, "between_those_O_Å": 2.99, "nearest_O's_metals": "Ga at 1.88 Å (4 O), Zn at 2.05 Å (4 O)", "other_H_Å": 3.482, "Bader_charge_e": 0.6}, {"nearest_O_Å": 0.979, "next_O_Å": 1.89, "between_those_O_Å": 2.8, "nearest_O's_metals": "Ga at 1.87 Å (4 O), Zn at 2.06 Å (5 O)", "other_H_Å": 3.482, "Bader_charge_e": 0.6}], "from_the_chosen_site_Å": 2.94, "film's_change": {"furthest_move": "Ga by 1.05 Å", "move_over_0.5_Å": "1 Ga, 2 O and 1 Zn", "bonds_broken": "2 Ga–O", "bonds_made": "1 Zn–O"}, "its_own_atoms'_wavenumbers_cm⁻¹": [3638, 3470, 1071, 1014, 834, 560, 538, 495, 354, 335, 251, 191], "formation_energy_eV": {"r²SCAN": -1.04, "HSE06": -0.75, "DD-PBE0": -0.77, "HISS": -0.81, "HSE06, relaxed": -0.75}, "to_add_for_a_free_energy_eV": {"against": "0.01 bar of H₂O", "100 °C": 0.85}, "lowest_form_of_the_other_sort": {"it_is": "a whole molecule", "its_anions": [{"atom": "O", "its_metals_(and_how_many_O_each_has)": "Zn at 2.08 Å (4 O)", "Bader_charge_e": -1.28}], "hydrogen": [{"nearest_O_Å": 0.981, "next_O_Å": 1.84, "between_those_O_Å": 2.79, "nearest_O's_metals": "Zn at 2.08 Å (4 O)", "other_H_Å": 1.559, "Bader_charge_e": 0.63}, {"nearest_O_Å": 0.999, "next_O_Å": 1.66, "between_those_O_Å": 2.63, "nearest_O's_metals": "Zn at 2.08 Å (4 O)", "other_H_Å": 1.559, "Bader_charge_e": 0.63}], "from_the_chosen_site_Å": 2.91, "film's_change": {"furthest_move": "Zn by 0.42 Å"}, "its_own_atoms'_wavenumbers_cm⁻¹": [3418, 3026, 1689, 909, 750, 606, 343, 232, 147], "formation_energy_eV": {"r²SCAN": -0.88, "HSE06": -0.6, "DD-PBE0": -0.63, "HISS": -0.68, "HSE06, relaxed": -0.6}, "to_add_for_a_free_energy_eV": {"against": "0.01 bar of H₂O", "100 °C": 0.83}}}], "two_hydroxyls_over_the_whole_molecule_eV": {"r²SCAN": -0.16, "HSE06": -0.15, "DD-PBE0": -0.14, "HISS": -0.13, "HSE06, relaxed": -0.15}, "note_on_the_runs": "A run of rough relaxations has up to four, with the time of all and the steps of the longest.", "run_times": ["rough r²SCAN relaxations of a search, in our DFT code, 49 runs (168 to 171 atoms): 83 to 3,049 s each on 4 vCPUs (AMD EPYC, Intel Xeon).", "relaxations with a learned potential, and not DFT (171 atoms): 5 s on one shared H100.", "r²SCAN relaxation and single point, in our DFT code, 3 runs (168 to 171 atoms): 210 to 738 s each on 8 vCPUs (AMD EPYC, Intel Xeon).", "single points in HSE06, DD-PBE0, HISS, with the search for lower states, in our DFT code, 3 runs (168 to 171 atoms): 38 to 45 s each on one H100.", "HSE06 relaxation and single point, in our DFT code, 3 runs (168 to 171 atoms): 21 to 24 s each on one H100.", "r²SCAN force constants by finite differences, in our DFT code, 3 runs (168 to 171 atoms): 509 to 1,961 s each on 8 vCPUs (AMD EPYC, Intel Xeon).", "the molecule H₂O in each method, with its modes, in our DFT code (3 atoms): 268 s on 8 vCPUs (AMD EPYC).", "single points in r²SCAN, HSE06, DD-PBE0, HISS, with the search for lower states, in our DFT code (168 atoms): 120 s on one H100.", "single points in HSE06, with the search for lower states, in our DFT code (168 atoms): 36 s on one H100."]}